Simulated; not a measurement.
{"step": "Ge–Ge + HF → Ge–F + H–Ge", "site": "a vacancy of O", "place": "5.1 Å into the amorphous GeO₂ from interface 2, Ge(001) under GeO₂", "stack": "GeO₂ on Ge(001)", "series": ["the reactions of one O vacancy (at O186, a vacancy of O) in a stack of GeO₂ on Ge(001), by the reagent", "the step Ge–Ge + HF → Ge–F + H–Ge, at the O vacancy of amorphous GeO₂ in a stack of GeO₂ on Ge(001), by its depth at interface 1, Ge(001) under GeO₂"], "model": "The clean cell has 193 atoms and is 11.4 × 11.4 Å in the plane. It repeats 18 Å of Ge and 11 Å of amorphous GeO₂, with no vacuum. In the plane the Ge has r²SCAN's lattice constant (a = 5.677 Å). The film is one small, fully bonded network of about 3.6 g/cm³, which stands in for the glass. The channel's atoms with one, two and three bonds to O number 4, 4 and 0 at interface 1, and 1, 4 and 3 at interface 2. The cell is one of 48 networks that were annealed by switching bonds under a model of springs, with six H atoms on chosen sorts of site. The learned potential PET-MAD relaxed the lowest, and r²SCAN chose among eight for a low energy, a clean gap, a small field in the channel and a usual density. The cell was aged until 47 anneals and pushes with PET-MAD proposed nothing that r²SCAN put 0.01 eV lower. r²SCAN then relaxed its atoms and its period. A real interface has many local structures, and this is only one.", "method": "Plane-wave PAW DFT in our DFT code, with waves that fade out about a cutoff of 510 eV and end at 561, the one k-point (¼, ¼, ¼) and 0.01 eV of Gaussian smearing. A model of springs sketched routes for this step, with its possible partners and the sides from which they meet. A learned potential followed those, and proposed 3 routes. The meta-GGA r²SCAN took a single point at each one's top, and relaxed the ends of each, with all atoms free in a fixed lattice. It ran a climbing-image nudged elastic band of five inner images on 2 of them, and the one with about the lowest top is given, with a preference for the named bonds and for low ends. That path dipped under an end, so it was run again from the dip. The screened hybrid HSE06 then relaxed that route's ends and band again. The values in the double range-separated hybrid HISS are single points on HSE06's structures. The values in r²SCAN+rVV10 and the GGA RPBE are single points on r²SCAN's structures. The periodic images of each stage's fitted dipole are removed by this study's own model of layered dielectrics. Every functional's start, top and end were solved with a search for lower electronic states. This is one step at one site of one model, and another mechanism can be lower. The energies have no vibrations, tunnelling or temperature.", "known_errors": "Against 10 measured activation energies of H₂'s reaction with dangling bonds and of the H's loss, with zero-point terms, HSE06 was 0.35 eV off on average (16% of their size). That missed our marks, but beat predicting no change between like cases. The others' mean misses were: HISS 0.36 eV (17%), r²SCAN 0.39 eV (18%). At the Si and Ge of a channel, its barriers counted from H₂ in the gas were on average 0.33 eV too low (21%), and its energies to free an H atom 0.48 eV too high (18%). Some of the measured barriers count from H₂ dissolved in the oxide, which could move that first error by 0.1 eV (6%) either way. Those are all in Si, SiGe, SiC or SiO₂, and no other material's, passivant's or step's energy was checked. In 162 cases drawn at random, a wider search from another seed found a top over 0.1 eV lower in r²SCAN for 11, by up to 1.05 eV (65% of its barrier). In 124 cases, VASP's r²SCAN barrier on the same structures differed by 0.01 eV on average (0.9%). A site alone was relaxed once from the clean stack's structure, with no search for lower forms. ", "notes": ["In HSE06 and r²SCAN an atom over 5 Å away moves by over 0.4 Å between the ends, so the energies may include a change in the stack itself."], "conventions": "The reaction energy is the end's less the start's. Each is this route's own local minimum, with the reactants or the products side by side, and their lowest form can lie well under it. Atoms keep their numbers in the clean stack, but for added ones and the site's own H, which follow those, and z runs across the layers. Each near atom is given in one periodic image, so a bond may cross the cell's edge. An IAO charge is an atom's charge in our DFT code's intrinsic atomic orbitals.", "bonds_in_HSE06": {"broken": ["Ge124–Ge125", "F194–H195"], "formed": ["Ge124–F194", "Ge125–H195"]}, "barrier_eV": {"HSE06": 1.1, "HISS": 1.16, "r²SCAN": 1.22, "r²SCAN+rVV10": 1.23, "RPBE": 1.15}, "reverse_barrier_eV": {"HSE06": 1.98, "HISS": 2.34, "r²SCAN": 2.05, "r²SCAN+rVV10": 2.02, "RPBE": 1.64}, "reaction_energy_eV": {"HSE06": -0.89, "HISS": -1.18, "r²SCAN": -0.83, "r²SCAN+rVV10": -0.79, "RPBE": -0.49}, "eV over the neutral site alone and HF in the gas": {"start": {"HSE06": -0.32, "HISS": -0.38, "r²SCAN": -0.52, "r²SCAN+rVV10": -0.68, "RPBE": -0.01}, "top": {"HSE06": 0.78, "HISS": 0.78, "r²SCAN": 0.7, "r²SCAN+rVV10": 0.55, "RPBE": 1.15}, "end": {"HSE06": -1.21, "HISS": -1.56, "r²SCAN": -1.35, "r²SCAN+rVV10": -1.47, "RPBE": -0.49}}, "agreement_of_the_functionals": {"spread_of_the_barrier": "0.13 eV, or 12% of HSE06's barrier", "all_give_the_reaction_energy_one_sign": true}, "paths": {"HSE06": {"distance_along_it_angstrom": [0.0, 1.58, 3.25, 4.87, 6.54, 7.93, 9.48], "uncorrected_energy_eV": [0.0, 0.26, 0.82, 0.82, 1.1, -0.6, -0.89], "lengths_angstrom": {"Ge124–Ge125": [2.51, 2.51, 2.59, 3.31, 3.24, 3.43, 3.69], "Ge124–F194": [3.25, 2.85, 2.81, 2.84, 2.08, 1.73, 1.72], "Ge125–H195": [4.28, 3.21, 2.99, 2.95, 2.01, 1.49, 1.49], "F194–H195": [0.94, 0.93, 0.94, 0.94, 1.0, 2.19, 2.35]}}, "r²SCAN": {"distance_along_it_angstrom": [0.0, 1.38, 2.46, 3.81, 4.71, 5.75, 6.82], "uncorrected_energy_eV": [0.0, 0.28, 0.48, 1.22, -0.17, -0.73, -0.83], "lengths_angstrom": {"Ge124–Ge125": [2.52, 2.52, 2.6, 3.05, 3.31, 3.58, 3.69], "Ge124–F194": [3.23, 2.84, 2.59, 2.15, 1.76, 1.72, 1.72], "Ge125–H195": [4.28, 3.31, 2.85, 2.05, 1.51, 1.48, 1.48], "F194–H195": [0.94, 0.93, 0.93, 1.01, 1.76, 2.18, 2.35]}}}, "hydrogen's_vibrations_in_r²SCAN": {"moving_atoms_with_all_others_held": ["H195"], "harmonic_modes_per_cm": {"start": [513, 678, 3493], "top": [724, 775, 2212], "end": [637, 733, 2374]}, "note": "The top's unstable mode needs atoms that are held here, so it isn't among these, and the top's zero-point term keeps a mode too many.", "zero_point_energy_to_add_eV": {"barrier": {"H": -0.06, "D": -0.043}, "reverse_barrier": {"H": -0.002, "D": -0.001}, "reaction_energy": {"H": -0.058, "D": -0.041}}}, "rates": {"about": "Estimates as (kT/h) exp(−barrier/kT), with any zero-point term above, and with no entropy or tunnelling. They are for atoms that already lie as at that end, so the supply of a reactant isn't in them. A barrier under 0.15 eV has none, nor has a path with no top between its ends, or an end that is held or that lies over a dip. The isotope ratio is from the harmonic partition functions of the modes above. An error of 0.1 eV is a factor of 18 at 125 °C, and of 6 at 400 °C.", "forward at 125 °C": {"log10_per_second": {"HSE06": -0.2, "HISS": -1.0, "r²SCAN": -1.8, "r²SCAN+rVV10": -1.9, "RPBE": -0.9}, "spread_in_decades": 1.7, "rate_over_that_with_D_for_every_moving_H": 1.8}, "forward at 400 °C": {"log10_per_second": {"HSE06": 5.4, "HISS": 4.9, "r²SCAN": 4.5, "r²SCAN+rVV10": 4.4, "RPBE": 5.0}, "spread_in_decades": 1.0, "rate_over_that_with_D_for_every_moving_H": 1.4}, "reverse at 125 °C": {"log10_per_second": {"HSE06": -12.1, "HISS": -16.7, "r²SCAN": -13.0, "r²SCAN+rVV10": -12.6, "RPBE": -7.8}, "spread_in_decades": 8.9, "rate_over_that_with_D_for_every_moving_H": 1.0}, "reverse at 400 °C": {"log10_per_second": {"HSE06": -1.7, "HISS": -4.4, "r²SCAN": -2.2, "r²SCAN+rVV10": -2.0, "RPBE": 0.9}, "spread_in_decades": 5.3, "rate_over_that_with_D_for_every_moving_H": 1.0}}, "electrons_in_HSE06": {"gap of Ge, eV": 0.67, "start": {"iao_charges": {"F194": -0.52, "H195": 0.47, "Ge124": 1.27, "Ge125": 1.25}, "localised orbitals over the valence edge of Ge": [{"eV": -2.5, "spin": "both", "filling": 1.0, "largest_shares": {"Ge125": 0.14, "Ge124": 0.14, "O136": 0.09, "O175": 0.08}}]}, "top": {"iao_charges": {"F194": -0.41, "H195": 0.36, "Ge124": 1.65, "Ge125": 0.93}, "localised orbitals over the valence edge of Ge": [{"eV": -1.54, "spin": "both", "filling": 1.0, "largest_shares": {"Ge125": 0.23, "H195": 0.11, "O193": 0.11, "O136": 0.1}}]}, "end": {"iao_charges": {"F194": -0.53, "H195": -0.06, "Ge124": 1.74, "Ge125": 1.38}}}, "ends_in_HSE06": {"start": [{"atom": "F194", "bonds_angstrom": {"H195": 0.941}}, {"atom": "H195", "bonds_angstrom": {"F194": 0.941}}, {"atom": "Ge124", "bonds_angstrom": {"O172": 1.754, "O151": 1.76, "O175": 1.772, "Ge125": 2.509}, "bond_angles_degrees": [91.0, 100.3, 100.9, 107.2, 111.5, 141.0]}, {"atom": "Ge125", "bonds_angstrom": {"O132": 1.773, "O193": 1.784, "O136": 1.807, "Ge124": 2.509}, "bond_angles_degrees": [76.3, 95.6, 102.3, 105.3, 114.7, 148.0]}], "end": [{"atom": "F194", "bonds_angstrom": {"Ge124": 1.716}}, {"atom": "H195", "bonds_angstrom": {"Ge125": 1.486}}, {"atom": "Ge124", "bonds_angstrom": {"O175": 1.713, "F194": 1.716, "O151": 1.728, "O172": 1.734}, "bond_angles_degrees": [104.8, 105.8, 108.9, 110.8, 112.5, 113.8]}, {"atom": "Ge125", "bonds_angstrom": {"H195": 1.486, "O132": 1.77, "O193": 1.783, "O136": 1.812}, "bond_angles_degrees": [99.8, 104.2, 104.9, 107.3, 117.9, 123.6]}]}, "near_atoms_in_HSE06_angstrom": {"start": {"H195": [2.0, 1.9, -0.67], "F194": [1.11, 1.89, -0.34], "Ge125": [-0.34, -0.98, 1.46], "O132": [-0.35, -0.03, 2.95], "Ge124": [-1.76, 1.01, 0.89], "O185": [1.6, -0.94, -1.87], "O183": [-0.82, 0.37, -2.67], "O167": [-0.77, -2.17, -1.36], "Ge121": [0.0, -1.17, -2.59], "O172": [-2.6, 1.74, -0.47], "O193": [1.26, -1.76, 1.41], "O136": [-1.73, -2.12, 1.72], "O175": [-3.13, 0.33, 1.8], "O151": [-1.23, 2.45, 1.74], "O142": [1.61, 2.05, 2.51], "Ge122": [2.83, 0.02, -2.63], "Ge113": [0.72, -0.29, 4.28], "O146": [3.31, 1.48, -1.74], "O139": [-0.8, 3.96, -1.05], "Ge118": [-2.33, 3.21, -1.36], "Ge110": [2.81, -1.56, 2.31], "Ge109": [-3.22, -1.34, 2.3], "O191": [2.34, -0.68, 3.76], "Ge108": [0.23, 3.11, 2.38], "Ge119": [-0.81, -3.92, -1.48], "O155": [-0.37, -4.74, -0.01], "O152": [3.68, 3.0, 1.01], "O173": [0.02, -1.7, 5.04], "Ge112": [0.26, 4.97, -0.13], "O133": [1.72, 4.96, -1.09], "Ge131": [4.68, 2.45, -2.34]}, "top, those over 0.1 Å from the start": {"H195": [0.0, 0.0, 0.0], "F194": [-0.16, 0.99, 0.03], "Ge125": [-0.19, -1.66, 1.11], "O132": [-0.39, -0.06, 2.36], "Ge124": [-1.68, 1.2, 1.43], "O183": [-0.73, 0.3, -2.79], "O167": [-0.9, -2.26, -1.73], "Ge121": [0.07, -1.24, -2.76], "O172": [-2.59, 1.9, 0.08], "O193": [1.35, -2.36, 1.78], "O136": [-1.73, -2.45, 1.83], "O175": [-2.98, 0.18, 1.92], "O151": [-1.2, 2.6, 2.32], "O142": [1.63, 2.28, 2.54], "Ge113": [0.54, -0.22, 3.88], "O139": [-0.76, 3.87, -0.79], "Ge118": [-2.31, 3.15, -1.09], "Ge110": [2.85, -1.68, 2.38], "Ge109": [-3.11, -1.51, 2.37], "O191": [2.24, -0.49, 3.54], "Ge108": [0.31, 3.42, 2.61], "Ge119": [-0.9, -4.0, -1.7], "O155": [-0.4, -4.64, -0.14], "O173": [-0.04, -1.66, 4.69], "Ge112": [0.24, 5.08, -0.07]}, "end, those over 0.1 Å from the start": {"H195": [0.05, -1.49, 0.06], "F194": [-0.79, 0.71, 0.06], "Ge125": [-0.02, -1.68, 1.53], "O132": [-0.09, -0.24, 2.56], "Ge124": [-2.03, 1.37, 1.04], "O183": [-0.77, 0.43, -2.81], "O167": [-0.96, -2.15, -1.7], "Ge121": [0.0, -1.12, -2.74], "O172": [-3.09, 2.18, -0.07], "O193": [1.52, -2.46, 1.97], "O136": [-1.64, -2.41, 1.91], "O175": [-2.99, 0.2, 1.83], "O151": [-1.33, 2.5, 2.15], "O142": [1.56, 2.21, 2.43], "Ge113": [0.75, -0.33, 4.09], "O139": [-0.96, 3.87, -0.84], "Ge118": [-2.56, 3.33, -1.26], "Ge110": [3.02, -1.74, 2.56], "Ge109": [-3.06, -1.47, 2.35], "O191": [2.46, -0.64, 3.82], "Ge108": [0.19, 3.28, 2.48], "Ge119": [-1.0, -3.88, -1.7], "O155": [-0.55, -4.63, -0.17], "O152": [3.67, 3.1, 1.04], "O173": [0.05, -1.73, 4.87], "Ge112": [0.06, 5.08, -0.12], "O133": [1.51, 4.98, -1.09]}}, "other_routes_in_r²SCAN": ["Its top lies 0.02 eV over the given one's."], "run_times": ["r²SCAN relaxation in our DFT code (193 atoms): 119 s on 16 vCPUs (AMD EPYC).", "r²SCAN single point with a search for lower states in our DFT code, 5 runs (192 to 194 atoms): 159 to 324 s each on 16 vCPUs (AMD EPYC, Intel Xeon).", "sketches of the reaction's routes from a model of springs: 5 s on 2 vCPUs (AMD EPYC).", "searches for saddles and their ends with a learned potential, and not DFT (194 atoms): 18 s on one shared H100.", "r²SCAN single point in our DFT code, 3 runs (194 atoms): 57 to 117 s each on 16 vCPUs (AMD EPYC, Intel Xeon).", "r²SCAN relaxation of a reaction's end in our DFT code, 9 runs (192 to 194 atoms): 104 to 657 s each on 16 vCPUs (AMD EPYC, Intel Xeon).", "r²SCAN elastic band in our DFT code, 3 runs (194 atoms): 591 to 1,063 s each on 32 vCPUs (AMD EPYC, AMD EPYC 9755).", "HSE06 relaxation in our DFT code (193 atoms): 317 s on 32 vCPUs (AMD EPYC).", "HSE06 single point with a search for lower states in our DFT code (193 atoms): 48 s on one H200.", "HSE06 relaxation of a reaction's end in our DFT code, 2 runs (194 atoms): 259 to 505 s each on 32 vCPUs (Intel Xeon).", "HSE06 elastic band in our DFT code (194 atoms): 3,430 s on 32 vCPUs (AMD EPYC).", "HSE06 single point with a search for lower states in our DFT code, 4 runs (192 to 194 atoms): 43 to 44 s each on one H100.", "HSE06 relaxation of a reaction's end in our DFT code (192 atoms): 19 s on one H100.", "HISS single point with a search for lower states in our DFT code, 4 runs (192 to 194 atoms): 58 to 59 s each on one H100.", "HISS single point with a search for lower states in our DFT code (193 atoms): 60 s on one H200.", "RPBE single point with a search for lower states in our DFT code, 5 runs (192 to 194 atoms): 116 to 500 s each on 16 vCPUs (AMD EPYC, Intel Xeon).", "r²SCAN+rVV10 single point with a search for lower states in our DFT code, 5 runs (192 to 194 atoms): 157 to 472 s each on 16 vCPUs (AMD EPYC, Intel Xeon).", "r²SCAN displacements of hydrogen in our DFT code, 3 runs (194 atoms): 244 to 689 s each on 16 vCPUs (AMD EPYC, Intel Xeon)."]}